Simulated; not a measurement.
{"formula": "C12H8Br2N2O2Os", "space_group": "Pc", "property": "electric field gradients and quadrupole couplings", "method": {"name": "r²SCAN+rVV10", "program": "dft", "known_error": "These runs use's own PAW data, which differ from the ground state's."}, "notes": ["The gradients are for atoms at rest. Vzz is the tensor's principal value of largest size. A coupling is the size of eQVzz/h, for the isotope's tabulated quadrupole moment Q (Stone, IAEA, INDC(NDS)-0833, 2021). A site's number counts its element's sites in the structure's order.", "Spin–orbit coupling is left out, which can move the gradients at and beside Os. In our tests it moved some heavy elements' by next to nothing, and Bi's in Bi₂Se₃ by over half.", "We haven't compared a gradient at Os with measurement, so the known error doesn't cover it.", "Our tests had no ²H, and no ¹⁴N in a molecule. Where water or a CH₃, NH₃ or NH₄ group turns, a measured coupling is an average, and can be far smaller.", "The remaining notes are on the crystal's structure and ground state.", "In a crystal of molecules, the gap in r²SCAN+rVV10 was typically 35 to 45% narrower than by G₀W₀ in our tests."], "caution": "Some of these results are doubtful; see the notes after them.", "structure": {"cell": {"a": 8.197, "b": 6.894, "c": 13.334, "beta": 114}, "sites": [["N", "2a", 0, 0.0614, 0], ["N", "2a", 0.0081, 0.393, 0.9028], ["H", "2a", 0.1368, 0.1661, 0.6007], ["H", "2a", 0.1561, 0.3885, 0.3731], ["H", "2a", 0.5529, 0.1111, 0.8753], ["H", "2a", 0.5591, 0.3701, 0.8044], ["H", "2a", 0.5657, 0.1946, 0.472], ["H", "2a", 0.587, 0.3217, 0.2225], ["H", "2a", 0.8672, 0.3378, 0.5893], ["H", "2a", 0.8958, 0.1983, 0.2548], ["Os", "2a", 0.2275, 0.2203, 0.007], ["C", "2a", 0.0062, 0.1066, 0.5521], ["C", "2a", 0.0227, 0.4394, 0.3563], ["C", "2a", 0.3963, 0.0467, 0.0987], ["C", "2a", 0.4105, 0.3749, 1.0029], ["C", "2a", 0.6813, 0.0496, 0.9265], ["C", "2a", 0.6903, 0.4248, 0.8187], ["C", "2a", 0.6884, 0.1232, 0.4811], ["C", "2a", 0.7065, 0.4015, 0.2716], ["C", "2a", 0.839, 0.1403, 0.9376], ["C", "2a", 0.8433, 0.3238, 0.8841], ["C", "2a", 0.8535, 0.2025, 0.5454], ["C", "2a", 0.875, 0.333, 0.2896], ["O", "2a", 0.4982, 0.0635, 0.6554], ["O", "2a", 0.5242, 0.4701, 0.9998], ["Br", "2a", 0.1995, 0.0412, 0.834], ["Br", "2a", 0.2081, 0.587, 0.6649]], "relaxed_in": "r²SCAN+rVV10", "starting_structure": "a measured one from the Crystallography Open Database"}, "values": {"sites": {"N1": {"Vzz_1e21_V_per_m2": -4.65, "asymmetry": 0.07, "isotope": "14N", "quadrupole_coupling_size_MHz": 2.3, "highest_NQR_line_MHz": 1.76}, "N2": {"Vzz_1e21_V_per_m2": -4.66, "asymmetry": 0.06, "isotope": "14N", "quadrupole_coupling_size_MHz": 2.3, "highest_NQR_line_MHz": 1.76}, "H1": {"Vzz_1e21_V_per_m2": 2.68, "asymmetry": 0.09, "isotope": "2H", "quadrupole_coupling_size_MHz": 0.185, "highest_NQR_line_MHz": 0.143}, "H2": {"Vzz_1e21_V_per_m2": 2.69, "asymmetry": 0.08, "isotope": "2H", "quadrupole_coupling_size_MHz": 0.186, "highest_NQR_line_MHz": 0.143}, "H3": {"Vzz_1e21_V_per_m2": 2.7, "asymmetry": 0.06, "isotope": "2H", "quadrupole_coupling_size_MHz": 0.187, "highest_NQR_line_MHz": 0.143}, "H4": {"Vzz_1e21_V_per_m2": 2.75, "asymmetry": 0.07, "isotope": "2H", "quadrupole_coupling_size_MHz": 0.19, "highest_NQR_line_MHz": 0.146}, "H5": {"Vzz_1e21_V_per_m2": 2.73, "asymmetry": 0.03, "isotope": "2H", "quadrupole_coupling_size_MHz": 0.189, "highest_NQR_line_MHz": 0.143}, "H6": {"Vzz_1e21_V_per_m2": 2.76, "asymmetry": 0.03, "isotope": "2H", "quadrupole_coupling_size_MHz": 0.19, "highest_NQR_line_MHz": 0.144}, "H7": {"Vzz_1e21_V_per_m2": 2.73, "asymmetry": 0.05, "isotope": "2H", "quadrupole_coupling_size_MHz": 0.189, "highest_NQR_line_MHz": 0.144}, "H8": {"Vzz_1e21_V_per_m2": 2.72, "asymmetry": 0.05, "isotope": "2H", "quadrupole_coupling_size_MHz": 0.188, "highest_NQR_line_MHz": 0.143}, "Os": {"Vzz_1e21_V_per_m2": 39.2, "asymmetry": 0.04, "Vzz_axis": "at 90° to its shortest bond (to C)", "isotope": "189Os", "quadrupole_coupling_size_MHz": 815, "highest_NQR_line_MHz": 407}, "C1": {"Vzz_1e21_V_per_m2": 3.31, "asymmetry": 0.94}, "C2": {"Vzz_1e21_V_per_m2": 3.25, "asymmetry": 0.93}, "C3": {"Vzz_1e21_V_per_m2": -6.43, "asymmetry": 0.17}, "C4": {"Vzz_1e21_V_per_m2": -6.47, "asymmetry": 0.15}, "C5": {"Vzz_1e21_V_per_m2": 3.42, "asymmetry": 0.2}, "C6": {"Vzz_1e21_V_per_m2": 3.42, "asymmetry": 0.19}, "C7": {"Vzz_1e21_V_per_m2": 4.32, "asymmetry": 0.04}, "C8": {"Vzz_1e21_V_per_m2": 4.17, "asymmetry": 0.03}, "C9": {"Vzz_1e21_V_per_m2": -2.48, "asymmetry": 0.88}, "C10": {"Vzz_1e21_V_per_m2": -2.46, "asymmetry": 0.86}, "C11": {"Vzz_1e21_V_per_m2": 3.49, "asymmetry": 0.08}, "C12": {"Vzz_1e21_V_per_m2": 3.55, "asymmetry": 0.11}, "O1": {"Vzz_1e21_V_per_m2": 1.29, "asymmetry": 0.65, "isotope": "17O", "quadrupole_coupling_size_MHz": 0.801, "highest_NQR_line_MHz": 0.225}, "O2": {"Vzz_1e21_V_per_m2": 1.04, "asymmetry": 0.7, "isotope": "17O", "quadrupole_coupling_size_MHz": 0.645, "highest_NQR_line_MHz": 0.179}, "Br1": {"Vzz_1e21_V_per_m2": 46.5, "asymmetry": 0.02, "isotope": "79Br", "quadrupole_coupling_size_MHz": 347, "highest_NQR_line_MHz": 174}, "Br2": {"Vzz_1e21_V_per_m2": 46.2, "asymmetry": 0.01, "isotope": "79Br", "quadrupole_coupling_size_MHz": 345, "highest_NQR_line_MHz": 173}}}, "ground_state": {"method": "r²SCAN+rVV10", "program": "dft", "energy_above_hull_meV_per_atom": 210, "magnetic_order": "none"}, "notes_on_the_results": {"notes": ["Among the atoms of Os, Vzz lies along 2 different directions.", "By Löwdin's projections in the DFT code, Os's d orbitals hold 6.67 electrons, and dxy + dx²−y² − (dxz + dyz)/2 − dz² is −0.17, with z along the axis of Vzz. These counts move charge from anions to cations, so they compare only between sites with like neighbours, and to about 0.03 electron. A positive imbalance makes Vzz more positive, but uneven p orbitals, which aren't counted, often outweigh it.", "Where the asymmetry is near 1, Vzz's sign and axis say little."]}, "run_times": {"this_property": ["r²SCAN+rVV10 single point with electric field gradients (54 atoms, 60 k-points): 2.1 min on 4 vCPUs (Intel Xeon).", "r²SCAN+rVV10 single point (54 atoms, 60 k-points): 61 s on 16 vCPUs (AMD EPYC).", "Together these used 25 vCPU-minutes."]}}